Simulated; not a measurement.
{"formula": "Rb2Bi(ClO4)5", "space_group": "P-1", "property": "band gap", "method": {"name": "HSE06, without phonons or spin–orbit coupling, but for the values that name the coupling", "program": "dft", "known_error": "In our tests on 56 compounds of Tl, Pb or Bi, HSE06 without spin–orbit coupling missed the measured gap by 0.5 eV on average, and was usually too wide."}, "notes": ["The change that spin–orbit coupling makes to the gap is from HSE06 made self-consistent with it.", "HSE06's band edges weren't searched for again with the coupling, so its gap with that may really be narrower.", "In our tests on 16 gaps under 4 eV, HSE06 with the coupling was 0.2 eV narrower than measured on average, and it can be 1 eV narrower in an ionic crystal.", "Coordinates of k are in the reciprocal axes of the conventional cell."], "caution": "The crystal's structure or ground state is in some doubt; see the notes after the results.", "values": {"band_gap_eV": 6.08, "gap_type": "direct", "valence_top_at": "zone-boundary point k = (0.5, 0, 0)", "conduction_bottom_at": "zone-boundary point k = (0.5, 0, 0)", "least_direct_gap_eV": 6.08, "band_gap_with_spin_orbit_eV": 4.86, "least_direct_gap_with_spin_orbit_eV": 4.86}, "structure": {"cell": {"a": 8.044, "b": 10.397, "c": 11.652, "alpha": 94.92, "beta": 110.3, "gamma": 104.35}, "sites": [["Rb", "2i", 0.0674, 0.3861, 0.2912], ["Rb", "2i", 0.408, 0.0344, 0.2646], ["Bi", "2i", 0.244, 0.2808, 0.7812], ["Cl", "2i", 0.0502, 0.7067, 0.0834], ["Cl", "2i", 0.1304, 0.8015, 0.4545], ["Cl", "2i", 0.2079, 0.9668, 0.8701], ["Cl", "2i", 0.4058, 0.3043, 0.5649], ["Cl", "2i", 0.487, 0.3969, 0.1417], ["O", "2i", -0.0025, 0.1894, 0.8439], ["O", "2i", 0.0133, 0.1294, 0.5987], ["O", "2i", 0.0171, 0.9176, 0.7874], ["O", "2i", 0.0285, 0.2868, 0.0452], ["O", "2i", 0.0324, 0.4224, 0.8924], ["O", "2i", 0.0581, 0.6679, 0.3749], ["O", "2i", 0.152, 0.7914, 0.5801], ["O", "2i", 0.2297, 0.0179, 0.9934], ["O", "2i", 0.2476, 0.7424, 0.1294], ["O", "2i", 0.285, 0.3831, 0.5811], ["O", "2i", 0.3018, 0.877, 0.4496], ["O", "2i", 0.3036, 0.0825, 0.8204], ["O", "2i", 0.3029, 0.8678, 0.8665], ["O", "2i", 0.3118, 0.5605, 0.8185], ["O", "2i", 0.3246, 0.2237, 0.4422], ["O", "2i", 0.4059, 0.3186, 0.0153], ["O", "2i", 0.4142, 0.2138, 0.6577], ["O", "2i", 0.4129, 0.6096, 0.4102], ["O", "2i", 0.4307, 0.3157, 0.2224], ["O", "2i", 0.4279, 0.5183, 0.1433]], "relaxed_in": "r²SCAN", "starting_structure": "a calculated one from the Materials Project"}, "ground_state": {"method": "r²SCAN", "program": "dft", "energy_above_hull_meV_per_atom": 132, "band_gap_eV": 4.98, "band_gap_with_spin_orbit_eV": 3.8, "magnetic_order": "none"}, "notes_on_the_results": {"notes": ["The remaining notes are on the crystal's structure and ground state.", "The ground state's band edges weren't searched for again with spin–orbit coupling, so its gap with that may be too wide."]}, "run_times": {"this_property": ["HSE06 single point with band energies, 2 runs (56 atoms): 36 s (8 k-points, bands at 4 k-points) and 60 s (6 k-points, bands at 2 k-points) on 32 vCPUs.", "HSE06+SOC single point with band energies (56 atoms, 6 k-points, bands at 2 k-points): 6.9 min on 32 vCPUs (Intel Xeon).", "Together these used 4.5 vCPU-hours."]}}